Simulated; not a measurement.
{"formula": "InTiS2", "space_group": "R-3m", "property": "electric field gradients and quadrupole couplings", "method": {"name": "r²SCAN", "program": "dft", "known_error": "In our tests on 74 crystals, 83 quadrupole couplings of various elements lay typically 10% from the measured ones, and within 25% four times in five, though small ones can be far off."}, "notes": ["The gradients are for atoms at rest. Vzz is the tensor's principal value of largest size. A coupling is the size of eQVzz/h, for the isotope's tabulated quadrupole moment Q (Stone, IAEA, INDC(NDS)-0833, 2021).", "Spin–orbit coupling is left out, which can move the gradients at and beside In. In our tests it moved some heavy elements' by next to nothing, and Bi's in Bi₂Se₃ by over half."], "caution": "Some of these results are doubtful; see the notes after them.", "values": {"sites": {"In": {"Vzz_1e21_V_per_m2": 7.61, "asymmetry": 0.0, "Vzz_axis": "along c (towards a neighbouring S)", "isotope": "115In", "quadrupole_coupling_size_MHz": 142, "highest_NQR_line_MHz": 23.7}, "Ti": {"Vzz_1e21_V_per_m2": -2.14, "asymmetry": 0.0, "isotope": "49Ti", "quadrupole_coupling_size_MHz": 12.8, "highest_NQR_line_MHz": 2.74}, "S": {"Vzz_1e21_V_per_m2": 2.3, "asymmetry": 0.0, "isotope": "33S", "quadrupole_coupling_size_MHz": 3.86, "highest_NQR_line_MHz": 1.93}}}, "structure": {"cell": {"a": 3.388, "c": 25.78}, "sites": [["In", "3a", 0, 0, 0], ["Ti", "3b", 0, 0, 0.5], ["S", "6c", 0, 0, 0.1111]], "relaxed_in": "r²SCAN", "starting_structure": "a calculated one from the Alexandria database"}, "ground_state": {"method": "r²SCAN", "program": "dft", "energy_above_hull_meV_per_atom": 19, "magnetic_order": "none"}, "notes_on_the_results": {"notes": ["By Löwdin's projections, In's p orbital along the axis of Vzz holds 0.39 electrons, and the two across it 0.57 each on average. These counts move charge from anions to cations, so they compare only between sites with like neighbours, and to about 0.03 electron. In our tests an imbalance of under 0.2 electron followed the gradient poorly.", "At Ti and S, a coarser mesh of k-points may change the gradient by up to a quarter, or by 0.04 × 10²¹ V/m² where it is small."]}, "run_times": {"this_property": ["r²SCAN single point with electric field gradients, 2 runs (4 atoms): 7 s (5,488 k-points) and 16 s (16,000 k-points) on 16 vCPUs (AMD EPYC).", "r²SCAN single point (4 atoms, 2,646 k-points): 14 s on 4 vCPUs (AMD EPYC).", "Together these used 7.1 vCPU-minutes."]}}